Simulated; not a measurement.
{"formula": "DyNi(SO4)(OH)3", "space_group": "Pnma", "property": "phonon spectrum", "method": {"name": "harmonic phonons by finite displacements in r²SCAN+U", "program": "Our DFT code for the forces and phonopy 4.13 for the interpolation, with our own scripts for the force constants and sums", "known_error": "In our tests of r²SCAN on magnetic insulators, mostly with a U, the highest optical frequency at Γ, without any longitudinal shift, was typically 1% from the measured one and at worst 35% (17 crystals), and the entropy, which lacks the spins' part, up to 22% too low (4)."}, "notes": ["The force constants are from frozen waves at 8 distinct wavevectors, on a superlattice that is at least 13 Å across.", "The LO–TO splitting is from Born charges and ε∞ found by perturbation theory in our DFT code with PBEsol+U, on the crystal as relaxed in PBEsol+U, with a U of 6.2 eV on Ni, so the longitudinal modes and the highest frequency are less sure than the rest.", "The optical frequencies at Γ are without the shift of the longitudinal modes.", "The sums over the modes are given whether or not the crystal survives to each temperature, and leave out anharmonicity, thermal expansion and the spins' part.", "The sums also lack the part of the 4f electrons that are held in the core.", "An instability between the calculated wavevectors could be missed, as could a weak one to a uniform strain.", "The Debye temperature is that of a Debye spectrum with the same mean frequency, and can lie far from the usual one, which rests on the sound waves.", "The dispersion's lines are in the reciprocal axes of the conventional cell, and run from Γ up to the wave that doubles the primitive cell. A point with * is interpolated, which is least sure for the lowest branches, and can make a real mode imaginary. At ζ = 0 the longitudinal modes have their shift for that direction. Only the lowest and the highest modes are listed, and … stands for the rest.", "Wavevectors q are in the reciprocal axes of the conventional cell.", "Our tests of these vibrations against measurement had no crystal with a partly filled 4f shell in the core.", "The remaining notes are on the crystal's structure and ground state.", "Dy is calculated as trivalent, with its 4f electrons held in the core, so their moment and levels are left out. Its PAW file is pslibrary's, regenerated with an added f projector that was set by agreement with VASP.", "In our tests on oxides of divalent Mn or Ni, the gap in r²SCAN with a U was mostly too narrow, by up to 1.8 eV.", "r²SCAN+U can choose the wrong magnetic order, or give one to a crystal that really has none."], "caution": "The crystal's structure or ground state is in some doubt; see the notes after the results.", "values": {"has_imaginary_modes": false, "highest_frequency_cm-1": 3645, "optical_frequencies_at_gamma_cm-1": [43, 63, 68, 73, 80, 84, 87, 94, 106, 108, 113, 114, 130, 136, 137, 137, 140, 140, 145, 153, 153, 155, 164, 166, 171, 175, 176, 182, 182, 184, 185, 185, 197, 198, 200, 220, 222, 222, 227, 245, 252, 253, 259, 268, 271, 275, 278, 278, 292, 292, 298, 301, 323, 329, 347, 349, 351, 360, 363, 369, 372, 392, 396, 408, 416, 417, 420, 429, 431, 440, 442, 444, 449, 453, 461, 462, 467, 470, 474, 475, 483, 484, 490, 494, 498, 499, 504, 504, 511, 595, 595, 596, 597, 616, 618, 627, 628, 632, 636, 637, 642, 766, 768, 776, 779, 786, 789, 792, 805, 873, 878, 911, 911, 916, 917, 922, 922, 949, 950, 953, 962, 965, 971, 972, 976, 997, 999, 1000, 1000, 1078, 1079, 1098, 1098, 1114, 1115, 1131, 1136, 1138, 1156, 1159, 1161, 3544, 3545, 3548, 3548, 3609, 3609, 3610, 3610, 3635, 3639, 3641, 3641], "highest_longitudinal_frequency_at_gamma_cm-1": 3645, "frequencies_at_zone_boundary_cm-1": {"q = (0, 0, 1/2)": [38, 38, 48, 48, 60, 60, 78, 78, 79, 79, 91, 91, 106, 106, 129, 129, 129, 129, 145, 145, 148, 148, 150, 150, 160, 160, 175, 175, 178, 178, 181, 181, 187, 187, 192, 192, 199, 199, 222, 222, 226, 226, 252, 252, 254, 254, 270, 270, 274, 274, 287, 287, 294, 294, 312, 312, 333, 333, 358, 358, 361, 361, 367, 367, 404, 404, 410, 410, 414, 414, 441, 441, 447, 447, 447, 447, 457, 457, 462, 462, 471, 471, 482, 482, 489, 489, 498, 498, 504, 504, 508, 508, 595, 595, 596, 596, 617, 617, 628, 628, 635, 635, 644, 644, 767, 767, 777, 777, 788, 788, 804, 804, 876, 876, 914, 914, 914, 914, 922, 922, 950, 950, 963, 963, 975, 975, 980, 980, 998, 998, 1000, 1000, 1078, 1078, 1105, 1105, 1120, 1120, 1135, 1135, 1143, 1143, 1175, 1175, 3546, 3546, 3550, 3550, 3609, 3609, 3610, 3610, 3639, 3639, 3643, 3643], "q = (1/2, 0, 1/2)": [40, 40, 68, 68, 77, 77, 78, 78, 79, 79, 111, 111, 113, 113, 114, 114, 140, 140, 140, 140, 153, 153, 154, 154, 157, 157, 158, 158, 170, 170, 174, 174, 178, 178, 199, 199, 204, 204, 218, 218, 234, 234, 254, 254, 256, 256, 267, 267, 270, 270, 294, 294, 296, 296, 316, 316, 334, 334, 349, 349, 359, 359, 372, 372, 393, 393, 411, 411, 417, 417, 445, 445, 445, 445, 452, 452, 465, 465, 466, 466, 468, 468, 468, 468, 491, 491, 494, 494, 499, 499, 507, 507, 596, 596, 599, 599, 613, 613, 632, 632, 636, 636, 640, 640, 778, 778, 780, 780, 789, 789, 799, 799, 890, 890, 893, 893, 914, 914, 922, 922, 955, 955, 965, 965, 973, 973, 973, 973, 999, 999, 1000, 1000, 1075, 1075, 1114, 1114, 1118, 1118, 1121, 1121, 1145, 1145, 1189, 1189, 3544, 3544, 3556, 3556, 3609, 3609, 3610, 3610, 3638, 3638, 3641, 3641], "q = (0, 1/2, 1/2)": [47, 47, 49, 49, 74, 74, 85, 85, 97, 97, 114, 114, 123, 123, 128, 128, 130, 130, 132, 132, 142, 142, 148, 148, 150, 150, 166, 166, 171, 171, 172, 172, 192, 192, 196, 196, 215, 215, 216, 216, 221, 221, 236, 236, 261, 261, 262, 262, 277, 277, 280, 280, 301, 301, 310, 310, 334, 334, 351, 351, 374, 374, 385, 385, 389, 389, 411, 411, 427, 427, 433, 433, 441, 441, 448, 448, 461, 461, 466, 466, 469, 469, 472, 472, 475, 475, 489, 489, 509, 509, 527, 527, 594, 594, 595, 595, 623, 623, 624, 624, 637, 637, 638, 638, 766, 766, 780, 780, 789, 789, 800, 800, 874, 874, 908, 908, 920, 920, 921, 921, 947, 947, 954, 954, 976, 976, 977, 977, 998, 998, 1000, 1000, 1082, 1082, 1089, 1089, 1134, 1134, 1146, 1146, 1147, 1147, 1166, 1166, 3545, 3545, 3546, 3546, 3609, 3609, 3619, 3619, 3638, 3638, 3640, 3640], "q = (1/2, 0, 0)": [48, 48, 60, 60, 69, 69, 82, 82, 86, 86, 112, 112, 113, 113, 116, 116, 125, 125, 145, 145, 150, 150, 152, 152, 162, 162, 163, 163, 169, 169, 170, 170, 185, 185, 199, 199, 202, 202, 219, 219, 233, 233, 256, 256, 257, 257, 267, 267, 269, 269, 289, 289, 295, 295, 323, 323, 339, 339, 348, 348, 355, 355, 369, 369, 402, 402, 413, 413, 419, 419, 440, 440, 441, 441, 449, 449, 465, 465, 466, 466, 466, 466, 472, 472, 489, 489, 495, 495, 499, 499, 507, 507, 597, 597, 599, 599, 613, 613, 631, 631, 635, 635, 642, 642, 778, 778, 780, 780, 786, 786, 804, 804, 888, 888, 897, 897, 914, 914, 922, 922, 953, 953, 965, 965, 970, 970, 973, 973, 998, 998, 1001, 1001, 1074, 1074, 1116, 1116, 1118, 1118, 1123, 1123, 1146, 1146, 1185, 1185, 3544, 3544, 3558, 3558, 3609, 3609, 3610, 3610, 3637, 3637, 3641, 3641], "q = (1/2, 1/2, 0)": [57, 57, 57, 57, 80, 80, 80, 80, 108, 108, 108, 108, 122, 122, 122, 122, 141, 141, 141, 141, 146, 146, 146, 146, 160, 160, 160, 160, 166, 166, 166, 166, 186, 186, 186, 186, 219, 219, 219, 219, 236, 236, 236, 236, 257, 257, 257, 257, 280, 280, 280, 280, 304, 304, 304, 304, 342, 342, 342, 342, 379, 379, 379, 379, 399, 399, 399, 399, 431, 431, 431, 431, 441, 441, 441, 441, 459, 459, 459, 459, 469, 469, 469, 469, 487, 487, 487, 487, 514, 514, 514, 514, 596, 596, 596, 596, 624, 624, 624, 624, 637, 637, 637, 637, 781, 781, 781, 781, 793, 793, 793, 793, 889, 889, 889, 889, 921, 921, 921, 921, 953, 953, 953, 953, 977, 977, 977, 977, 1000, 1000, 1000, 1000, 1080, 1080, 1080, 1080, 1135, 1135, 1135, 1135, 1164, 1164, 1164, 1164, 3548, 3548, 3548, 3548, 3613, 3613, 3613, 3613, 3638, 3638, 3638, 3638], "q = (0, 1/2, 0)": [57, 57, 60, 60, 72, 72, 73, 73, 90, 90, 111, 111, 118, 118, 124, 124, 136, 136, 139, 139, 142, 142, 146, 146, 158, 158, 164, 164, 165, 165, 176, 176, 192, 192, 197, 197, 215, 215, 218, 218, 224, 224, 234, 234, 259, 259, 267, 267, 275, 275, 281, 281, 296, 296, 310, 310, 335, 335, 354, 354, 373, 373, 388, 388, 398, 398, 401, 401, 424, 424, 433, 433, 436, 436, 450, 450, 460, 460, 466, 466, 470, 470, 472, 472, 476, 476, 488, 488, 516, 516, 520, 520, 594, 594, 595, 595, 622, 622, 626, 626, 637, 637, 637, 637, 766, 766, 783, 783, 788, 788, 800, 800, 874, 874, 907, 907, 922, 922, 923, 923, 946, 946, 948, 948, 972, 972, 980, 980, 999, 999, 999, 999, 1085, 1085, 1086, 1086, 1134, 1134, 1146, 1146, 1155, 1155, 1160, 1160, 3545, 3545, 3545, 3545, 3610, 3610, 3621, 3621, 3638, 3638, 3640, 3640], "q = (1/2, 1/2, 1/2)": [63, 63, 63, 63, 80, 80, 80, 80, 110, 110, 110, 110, 120, 120, 120, 120, 134, 134, 134, 134, 145, 145, 145, 145, 160, 160, 160, 160, 170, 170, 170, 170, 186, 186, 186, 186, 218, 218, 218, 218, 236, 236, 236, 236, 257, 257, 257, 257, 280, 280, 280, 280, 306, 306, 306, 306, 342, 342, 342, 342, 375, 375, 375, 375, 400, 400, 400, 400, 433, 433, 433, 433, 442, 442, 442, 442, 460, 460, 460, 460, 467, 467, 467, 467, 487, 487, 487, 487, 514, 514, 514, 514, 596, 596, 596, 596, 624, 624, 624, 624, 637, 637, 637, 637, 781, 781, 781, 781, 793, 793, 793, 793, 888, 888, 888, 888, 920, 920, 920, 920, 954, 954, 954, 954, 977, 977, 977, 977, 999, 999, 999, 999, 1080, 1080, 1080, 1080, 1133, 1133, 1133, 1133, 1166, 1166, 1166, 1166, 3548, 3548, 3548, 3548, 3613, 3613, 3613, 3613, 3639, 3639, 3639, 3639]}, "dispersion_cm-1": {"(ζ, 0, 0)": {"ζ = 0": [0, 0, 0, 43, 63, 68, 73, 80, 84, 90, 94, 106, 108, 113, 114, 130, 137, "…", 3610, 3635, 3639, 3641, 3642], "ζ = 1/4*": [37, 37, 42, 63, 64, 67, 73, 79, 83, 94, 94, 108, 113, 114, 116, 121, "…", 3610, 3636, 3639, 3641, 3641], "ζ = 1/2": [48, 48, 60, 60, 69, 69, 82, 82, 86, 86, 112, 112, 113, 113, 116, 116, 125, 125, 145, 145, 150, 150, 152, 152, 162, 162, 163, 163, 169, 169, "…", 3558, 3558, 3609, 3609, 3610, 3610, 3637, 3637, 3641, 3641]}, "(0, ζ, 0)": {"ζ = 0": [0, 0, 0, 43, 63, 68, 73, 84, 87, 94, 102, 106, 108, 113, 114, 130, 136, "…", 3630, 3635, 3639, 3641, 3641], "ζ = 1/4*": [32, 36, 52, 53, 64, 69, 71, 85, 94, 99, 103, 106, 111, 111, 115, "…", 3627, 3636, 3640, 3640, 3640], "ζ = 1/2": [57, 57, 60, 60, 72, 72, 73, 73, 90, 90, 111, 111, 118, 118, 124, 124, 136, 136, 139, 139, 142, 142, 146, 146, 158, 158, 164, 164, 165, 165, "…", 3545, 3545, 3610, 3610, 3621, 3621, 3638, 3638, 3640, 3640]}, "(0, 0, ζ)": {"ζ = 0": [0, 0, 0, 43, 63, 68, 73, 80, 84, 87, 95, 106, 108, 113, 114, 130, 136, "…", 3610, 3639, 3641, 3641, 3645], "ζ = 1/4*": [21, 25, 43, 43, 62, 64, 68, 79, 82, 87, 90, 105, 107, 107, 121, "…", 3610, 3639, 3640, 3642, 3644], "ζ = 1/2": [38, 38, 49, 49, 60, 60, 78, 78, 79, 79, 91, 91, 106, 106, 129, 129, 129, 129, 145, 145, 148, 148, 150, 150, 160, 160, 175, 175, 178, 178, "…", 3550, 3550, 3609, 3609, 3610, 3610, 3639, 3639, 3643, 3643]}}, "density_of_states": {"bin_width_cm-1": 200, "percent_of_modes": [23, 19, 19, 10, 13, 8, 0, 0, 0, 0, 0, 0, 0, 0, 0, 0, 0, 3, 5]}, "mean_frequency_cm-1": 736, "mean_frequency_by_element_cm-1": {"Dy": 122, "Ni": 231, "H": 1708, "S": 687, "O": 487}, "debye_temperature_of_the_mean_frequency_K": 1413, "widest_gap_cm-1": 2353, "branch_groups": [{"branches": 92, "range_cm-1": [0, 527], "kinetic_energy_percent": {"O": 67, "Dy": 13, "Ni": 13}}, {"branches": 4, "range_cm-1": [593, 601], "kinetic_energy_percent": {"O": 74, "S": 23}}, {"branches": 8, "range_cm-1": [613, 646], "kinetic_energy_percent": {"O": 77, "S": 21}}, {"branches": 8, "range_cm-1": [765, 807], "kinetic_energy_percent": {"H": 92}}, {"branches": 8, "range_cm-1": [873, 924], "kinetic_energy_percent": {"H": 91}}, {"branches": 8, "range_cm-1": [946, 983], "kinetic_energy_percent": {"H": 87, "O": 11}}, {"branches": 4, "range_cm-1": [997, 1001], "kinetic_energy_percent": {"O": 91}}, {"branches": 12, "range_cm-1": [1073, 1189], "kinetic_energy_percent": {"O": 54, "S": 42}}, {"branches": 4, "range_cm-1": [3542, 3566], "kinetic_energy_percent": {"H": 94}}, {"branches": 8, "range_cm-1": [3609, 3645], "kinetic_energy_percent": {"H": 94}}], "zero_point_energy_meV_per_atom": 137.0, "vibrational_free_energy_meV_per_atom": {"50 K": 137, "100 K": 135, "200 K": 128, "298 K": 116, "600 K": 48, "1000 K": -89}, "vibrational_entropy_J_per_K_mol_atoms": {"50 K": 1.2, "100 K": 4.0, "200 K": 9.8, "298 K": 15.0, "600 K": 27.3, "1000 K": 38.0}, "isochoric_heat_capacity_J_per_K_mol_atoms": {"50 K": 2.4, "100 K": 6.0, "200 K": 11.2, "298 K": 14.7, "600 K": 19.8, "1000 K": 22.0}, "isochoric_specific_heat_at_298_K_J_per_g_K": 0.52, "mean_on_site_force_constant_N_per_m": {"Dy": 218, "Ni": 234, "H": 272, "S": 1228, "O": 378}, "rms_displacement_along_one_axis_at_298_K_Å": {"Dy": 0.086, "Ni": 0.076, "H": 0.151, "S": 0.076, "O": 0.099}, "rms_displacement_along_one_axis_at_0_K_Å": {"Dy": 0.034, "Ni": 0.04, "H": 0.129, "S": 0.041, "O": 0.06}, "rms_displacement_by_axis_at_298_K_Å": {"Dy": {"a": 0.068, "b": 0.108, "c": 0.078}, "Ni": {"a": 0.079, "b": 0.072, "c": 0.077}, "H": {"a": 0.167, "b": 0.137, "c": 0.147}, "S": {"a": 0.068, "b": 0.085, "c": 0.075}, "O": {"a": 0.095, "b": 0.104, "c": 0.097}}}, "structure": {"cell": {"a": 6.951, "b": 7.236, "c": 10.291}, "sites": [["Dy", "4c", 0.2395, 0.25, 0.197], ["Ni", "4a", 0, 0, 0], ["H", "4c", 0.2301, 0.25, 0.9256], ["H", "8d", 0.0231, 0.0486, 0.7623], ["S", "4c", 0.1199, 0.25, 0.5544], ["O", "4c", 0.0511, 0.25, 0.4171], ["O", "4c", 0.127, 0.25, 0.9896], ["O", "4c", 0.4595, 0.25, 0.8527], ["O", "8d", 0.0466, 0.5667, 0.8079], ["O", "8d", 0.2368, 0.0816, 0.5762]], "relaxed_in": "r²SCAN+U (U = 2.4 eV on Ni)", "starting_structure": "a measured one from the Crystallography Open Database"}, "ground_state": {"method": "r²SCAN+U", "program": "our DFT code", "energy_above_hull_meV_per_atom": 0, "magnetic_order_without_4f_moments": "antiferromagnetic"}, "notes_on_the_results": {"notes": ["The zone's boundary is listed only where a wave doubles the cell. The softest mode there has 52% of its kinetic energy on Dy, 28% on O and 10% on Ni, and moves the atoms mostly along b.", "The forces are those of its calculated antiferromagnetic order at 0 K.", "The remaining notes are on the crystal's structure and ground state.", "Learned potentials relaxed some other structures of this formula and put them higher, and DFT didn't calculate them, so one may still be lower."]}, "run_times": {"this_property": ["Our DFT code, r²SCAN+U single point, 199 runs (spin-polarised): from 40 s (52 atoms, 32 k-points) to 6.2 min (104 atoms, 16 k-points) on 16 vCPUs, summing to 7.0 h.", "Our DFT code, PBEsol+U single point, 2 runs (52 atoms, spin-polarised): 44 s (24 k-points) and 83 s (90 k-points) on 16 vCPUs (AMD EPYC).", "Our DFT code, PBEsol+U relaxation (52 atoms, 24 k-points, spin-polarised, 8 steps): 3.5 min on 16 vCPUs (AMD EPYC).", "Our DFT code, PBEsol+U single point with band energies, 3 runs (52 atoms, 90 k-points, spin-polarised): from 74 s (bands at 15 k-points) to 2.1 min (bands at 57 k-points) on 16 vCPUs (AMD EPYC), summing to 4.9 min.", "Our DFT code, PBEsol+U DFPT permittivity and Born charges with their ground state (52 atoms, 24 k-points, spin-polarised): 10 min on 16 vCPUs (AMD EPYC).", "phonopy, phonon spectrum and thermal properties from given force constants (52 atoms): 13 s on 4 vCPUs (AMD EPYC).", "phonopy, phonon density of states from given force constants (52 atoms): 4 s on 4 vCPUs (AMD EPYC).", "phonopy, phonon dispersion from given force constants (52 atoms): 3 s on 4 vCPUs (AMD EPYC).", "Together these used 117 vCPU-hours."]}}